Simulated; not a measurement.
{"formula": "LaPdCu", "space_group": "P-6m2", "property": "optical response and colour of a metal", "method": {"name": "r²SCAN", "program": "dft", "known_error": "In our tests on 21 metals, its reflectance near 633 nm missed the measured one by 4 percentage points in the median, but by 19 to 28 in copper, TiN and AuAl₂, and in an earlier test by 38 in VN."}, "notes": ["The spectrum is that of independent particles, without local fields or spin–orbit coupling. The free electrons' damping isn't calculated, but taken as 0.1 eV. The transitions between bands are smeared by 0.1 eV, and their lifetimes, which would smooth peaks and dips, are left out.", "A reflectance is a flat surface's at normal incidence, and the colour is that of its mirror reflection in daylight. They and ε are means over polarisations. The film is free-standing and has that mean ε, and the sunlight is AM1.5G. The sphere is far smaller than the wavelength, and a value for a range is a mean over photon energy. The dip is the lowest clear local minimum from 390 to 750 nm, and its place is only rough.", "r²SCAN puts the filled d bands of Cu too high, so any transitions from them begin too low, in a true metal by some tenths of an eV. r²SCAN misplaces the f levels of La, so the transitions from or to them are unreliable.", "The lowest plasmon is taken as the first energy at which ε₁ rises through zero with an ε₂ under 2, or under 5 if that zero is sharp. The strongest peak of energy loss can lie far higher. Over 8 eV ε₁ often grazes zero, so the plasmon can be many eV wide, and another zero could have counted. Its energy hasn't been tested against measurement."], "caution": "The crystal's structure or ground state is in some doubt; see the notes after the results.", "values": {"unscreened_plasma_energy_of_free_electrons_eV": 4.04, "least_unscreened_plasma_energy_over_polarisations_eV": 3.43, "polarisation_of_plasmon_and_onset": "across c", "lowest_plasmon_eV": 9.7, "interband_onset_eV": null, "reflectance_percent": {"450 nm": 51, "550 nm": 50, "633 nm": 43, "650 nm": 43}, "permittivity_at_633_nm": {"ε1": 3.8, "ε2": 13}, "dip_in_reflectance": {"wavelength_nm": 640, "reflectance_percent": 43}, "interband_ε2": {"0.5 eV": 46, "0.75 eV": 37, "1 eV": 39, "1.25 eV": 23, "1.5 eV": 16, "2 eV": 13, "3 eV": 13, "5 eV": 6.9}, "colour_CIELAB": {"L*": 75, "a*": -5, "b*": -3, "C*": 6}, "sunlight_absorbed_by_an_opaque_piece_percent": 44, "daylight_through_a_10_nm_film_percent": 27, "width_of_hyperbolic_range_eV": 0.0, "absorption_of_a_small_sphere_in_water_um2_per_um3": {"400 to 700 nm": 17, "700 to 1350 nm": 7.1}, "mean_interband_ε2_from_800_to_2500_nm": 31}, "structure": {"cell": {"a": 4.389, "c": 3.887}, "sites": [["La", "1a", 0, 0, 0], ["Pd", "1d", "1/3", "2/3", 0.5], ["Cu", "1f", "2/3", "1/3", 0.5]], "relaxed_in": "r²SCAN", "starting_structure": "a calculated one from the Alexandria database"}, "ground_state": {"method": "r²SCAN", "program": "dft", "energy_above_hull_meV_per_atom": 23, "magnetic_order": "none"}, "notes_on_the_results": {"notes": ["The free electrons' plasma energy is 4.04 eV (4.3 across c and 3.4 along c). The plasmon is given for light polarised across c, where the crystal conducts best. That polarisation's ε₁ first rises through zero at 1.85 eV, but with an ε₂ of 12 that is too damped to count as a plasmon. The lowest zero that is sharp, or has little loss, is the plasmon at 9.70 eV.", "Up to 8 eV, the mean ε₂ of the transitions between bands has local peaks of 18 at 2.3 eV and 3.0 at 7.6 eV. For light polarised across c, the ε₂ of the transitions between bands is already over 1 at 0.3 eV, the lowest energy that is looked at, so no onset is given. A clear window, in which it stays under 1 just above the plasmon, is looked for only where the plasmon lies under 5 eV.", "At 633 nm, depending on the polarisation, it reflects 44% across c and 41% along c, a contrast of 3 points.", "Between 0.5 and 5 eV, a small sphere of it in water absorbs with its most prominent peak at 1.76 eV, where its cross-section for each volume is 14 μm² per μm³ and ε is −2.5 + 12i for the polarisation that absorbs most. By 5 eV that cross-section has risen further, to 77. The sphere's plasmon needs ε₁ near −3.5 and a small ε₂.", "From 2.31 eV to 3.01 eV, ε₁ is negative for one polarisation and positive for another, and that is the widest of several such stretches. But to count as hyperbolic it has to be larger in size than ε₂ in both, and no such range is 0.05 eV wide. Within that stretch it comes nearest at 2.63 eV, where ε is −5.3 + 13i across c and 6.7 + 16i along c.", "The remaining notes are on the crystal's structure and ground state.", "Learned potentials relaxed some other structures of this formula and put them higher, and DFT didn't calculate them, so one may still be lower."]}, "run_times": {"this_property": ["r²SCAN single point with independent-particle optics (3 atoms, 1,100 k-points, 62 bands, k·p interpolation between the k-points): 38 s on 4 vCPUs (AMD EPYC)."]}}